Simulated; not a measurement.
{"formula": "CaMg2Au4In", "space_group": "R-3m", "property": "relaxed structure and formation energy", "method": {"name": "r²SCAN", "program": "dft", "known_error": "On alloys and other crystals with few anions or none in our tests, it missed measured formation enthalpies by 0.05 eV per atom and volumes by 1.5% on average. Its competing phases and elements may have used any of our builds. Put on one zero, their energies agreed within 0.13 meV per atom in nine of ten, but about one magnetic run in fifty ended in another state."}, "notes": ["The values with spin–orbit coupling rest on a further run, with no atom moved. All the others leave it out.", "The hull is built from a list of measured and predicted phases of these elements, in the same method. Most of those were relaxed by a learned potential and then loosely by DFT, which in a few left the potential's cell as it was.", "In our tests the cohesive energies of 22 transition metals missed by 0.4 eV per atom on average, and a compound carries its elements' errors in proportion.", "The states at the Fermi level are averaged over about 0.1 eV.", "A label such as Au1 counts that element's sites, in the structure's order.", "Our list of phases has no other structure of this formula, so none was compared."], "values": {"formation_energy_eV_per_atom": -0.547, "energy_above_hull_meV_per_atom": 97, "cohesive_energy_eV_per_atom": 3.25, "band_gap_eV": 0.0, "states_at_fermi_level_per_eV_per_atom": 0.32, "unenhanced_sommerfeld_coefficient_mJ_per_K2_per_mol_of_atoms": 0.76, "density_g_per_cm3": 10.21, "volume_Å3_per_atom": 20.15, "magnetic_order": "none", "formation_energy_with_spin_orbit_eV_per_atom": -0.547, "band_gap_with_spin_orbit_eV": 0.0, "states_at_fermi_level_with_spin_orbit_per_eV_per_atom": 0.33, "dimensions_of_bonding": 3, "is_polar": false, "nearest_neighbours_Å": {"Mg–Au": 2.81, "Au–In": 2.82, "Ca–Au": 3.06}, "neighbours": {"Ca": "8 Au (6 at 3.06 and 2 at 3.13 Å) and 6 Mg at 3.52 Å", "Mg": "7 Au (3 at 2.81, 3 at 2.83 and 1 at 3.15 Å), 3 In at 3.36 Å and 3 Ca at 3.52 Å", "Au1": "4 Mg (3 at 2.83 and 1 at 3.15 Å), 3 In at 2.93 Å, 1 Ca at 3.13 Å and 3 Au at 3.17 Å", "Au2": "3 Mg at 2.81 Å, 1 In at 2.82 Å, 3 Ca at 3.06 Å and 3 Au at 3.17 Å", "In": "8 Au (2 at 2.82 and 6 at 2.93 Å) and 6 Mg at 3.36 Å"}, "lowest_mixture_of_other_formulas": [{"formula": "MgAu", "space_group": "Pm-3m", "share_of_atoms": 0.5, "formation_energy_eV_per_atom": -0.61, "structure_is_from": "the Materials Project"}, {"formula": "Ca4Au10In3", "space_group": "Cmce", "share_of_atoms": 0.327, "formation_energy_eV_per_atom": -0.668, "structure_is_from": "the Materials Project"}, {"formula": "CaAuIn", "space_group": "Pnma", "share_of_atoms": 0.086, "formation_energy_eV_per_atom": -0.765, "structure_is_from": "the Materials Project"}, {"formula": "Ca2Au3In4", "space_group": "Pnma", "share_of_atoms": 0.086, "formation_energy_eV_per_atom": -0.626, "structure_is_from": "the Materials Project"}], "energy_above_that_mixture_meV_per_atom": 97}, "structure": {"cell": {"a": 4.668, "c": 25.622}, "sites": [["Ca", "3a", 0, 0, 0], ["Mg", "6c", 0, 0, 0.245], ["Au", "6c", 0, 0, 0.1221], ["Au", "6c", 0, 0, 0.3901], ["In", "3b", 0, 0, 0.5]], "relaxed_in": "r²SCAN", "before_relaxation": {"source": "a calculated one from the Alexandria database", "space_group": "R-3m", "cell": {"a": 4.784, "c": 24.612}, "sites": [["Ca", "3a", 0, 0, 0], ["Mg", "6c", 0, 0, 0.2483], ["Au", "6c", 0, 0, 0.124], ["Au", "6c", 0, 0, 0.3821], ["In", "3b", 0, 0, 0.5]]}}, "notes_on_the_results": {"notes": ["DFT reaches this structure both by itself and after a learned potential has taken the relaxation's first steps. No distortion of lower symmetry was looked for, except any that an order of spins or orbitals brings, so the crystal may be unstable against one.", "The formation energy is relative to fcc Ca, hcp Mg, fcc Au and tetragonal In.", "No lower state came from starting with parallel spins."]}, "run_times": {"relaxation_and_ground_state": ["The learned potential PET-MAD, first guess at the structure, which DFT may not use (8 atoms): 12 s on 4 vCPUs (AMD EPYC).", "r²SCAN single point, 6 runs (8 atoms): from 9 s (242 k-points, light settings) to 14 s (242 k-points, spin-polarised, light settings) on 4 vCPUs (Intel Xeon), summing to 70 s.", "r²SCAN relaxation, 4 runs (8 atoms): from 13 s (256 k-points, 2 steps) to 57 s (256 k-points, 13 steps) on 4 vCPUs (Intel Xeon), summing to 1.8 min.", "r²SCAN relaxation (8 atoms, 578 k-points, 7 steps): 15 s on 16 vCPUs (Intel Xeon).", "r²SCAN single point with band energies (8 atoms, 338 k-points, bands at 154 k-points): 5 s on 16 vCPUs (AMD EPYC).", "r²SCAN single point with density of states (8 atoms, 108 k-points, 864-point k-mesh for the density of states): 18 s on 4 vCPUs (Intel Xeon).", "r²SCAN+SOC single point with density of states (8 atoms, 108 k-points, 864-point k-mesh for the density of states): 39 s on 16 vCPUs (Intel Xeon).", "Together these used 30 vCPU-minutes."]}}